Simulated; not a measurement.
{"formula": "Ti2VIr", "space_group": "P4/mmm", "property": "altermagnetism and spin splitting", "method": {"name": "r²SCAN", "program": "dft", "known_error": "Its classing of a given order agreed with a second analysis for all 137 antiferromagnets in our tests, so it is as sure as the calculated order and structure."}, "notes": ["The values leave out spin–orbit coupling.", "The remaining notes are on the crystal's structure and ground state.", "r²SCAN can give a metal moments that are too large, or that the real one lacks, and can choose the wrong order."], "values": {"is_altermagnet": false, "largest_spin_moment_within_a_sphere_μB": 1.58}, "structure": {"cell": {"a": 4.407, "c": 3.083}, "sites": [["Ti", "2e", 0, 0.5, 0.5], ["V", "1a", 0, 0, 0], ["Ir", "1c", 0.5, 0.5, 0]], "relaxed_in": "r²SCAN", "starting_structure": "a calculated one from the Alexandria database"}, "ground_state": {"method": "r²SCAN", "program": "dft", "energy_above_hull_meV_per_atom": 37, "magnetic_order": "antiferromagnetic"}, "notes_on_the_results": {"notes": ["In the calculated order, spins are opposed in half of the V–V pairs at 3.08 Å and in none at 4.41 Å. The real crystal's pattern can be another.", "It isn't an altermagnet, since a translation takes one spin's atoms to the other's, which makes the two spins' bands the same at every k-point. None of the orders that were searched is one.", "The remaining notes are on the crystal's structure and ground state.", "The crystal lies 37 meV per atom above another structure of this formula, one from the Materials Project in space group Fm-3m."]}}